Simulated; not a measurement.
{"formula": "Ti2S3", "space_group": "R-3", "property": "relaxed structure and formation energy", "method": {"name": "r²SCAN", "program": "dft", "known_error": "On compounds other than oxides and halides in our tests, it missed measured formation enthalpies by 0.06 eV per atom and volumes by 1.6% on average. Its competing phases and elements may have used any of our builds. Put on one zero, their energies agreed within 0.13 meV per atom in nine of ten, but about one magnetic run in fifty ended in another state."}, "notes": ["A learned potential took the relaxation's first steps, and DFT finished it. No distortion of lower symmetry was looked for, except any that an order of spins or orbitals brings, so the crystal may be unstable against one.", "The hull is built from a list of measured and predicted phases of these elements, in the same method. Most of those were relaxed by a learned potential and then loosely by DFT, which in a few left the potential's cell as it was.", "In our tests the cohesive energies of 22 transition metals missed by 0.4 eV per atom on average, and a compound carries its elements' errors in proportion.", "The states at the Fermi level are averaged over about 0.1 eV.", "A label such as Ti1 counts that element's sites, in the structure's order.", "The formation energy is relative to ω-Ti (lower in r²SCAN than its usual form) and orthorhombic S₈."], "values": {"formation_energy_eV_per_atom": -1.623, "energy_above_hull_meV_per_atom": 17, "cohesive_energy_eV_per_atom": 5.27, "band_gap_eV": 0.0, "states_at_fermi_level_per_eV_per_atom": 0.58, "unenhanced_sommerfeld_coefficient_mJ_per_K2_per_mol_of_atoms": 1.36, "density_g_per_cm3": 3.6, "volume_Å3_per_atom": 17.69, "magnetic_order": "none", "dimensions_of_bonding": 3, "is_polar": false, "nearest_neighbours_Å": {"Ti–S": 2.45}, "neighbours": {"Ti1": "6 S at 2.45 Å and 2 Ti at 2.88 Å [TiS₆ octahedron]", "Ti2": "6 S at 2.45 Å [TiS₆ octahedron]", "Ti3": "6 S (3 at 2.45 and 3 at 2.47 Å) and 1 Ti at 2.88 Å [TiS₆ octahedron]", "S": "4 Ti (3 at 2.45 and 1 at 2.47 Å)"}, "lowest_mixture_of_other_formulas": [{"formula": "Ti5S8", "space_group": "C2/m", "share_of_atoms": 0.65, "formation_energy_eV_per_atom": -1.606, "structure_is_from": "the Materials Project"}, {"formula": "Ti3S4", "space_group": "P6_3/m", "share_of_atoms": 0.35, "formation_energy_eV_per_atom": -1.663, "structure_is_by_analogy": true}], "energy_above_that_mixture_meV_per_atom": 3}, "measured": ["Measured on Ti2S3 (phase not stated): density 3.584 g/cm³.", "Measured on Ti2S3 (phase not stated): density 3.58 g/cm³.", "Measured on Ti2S3 (phase not stated): density 3.71 g/cm³."], "structure": {"cell": {"a": 5.947, "c": 17.326}, "sites": [["Ti", "3a", 0, 0, 0], ["Ti", "3b", 0, 0, 0.5], ["Ti", "6c", 0, 0, 0.1663], ["S", "18f", -0.0005, 0.331, 0.4163]], "relaxed_in": "r²SCAN", "before_relaxation": {"source": "a calculated one from the Alexandria database", "space_group": "R-3", "cell": {"a": 5.924, "c": 17.468}, "sites": [["Ti", "3a", 0, 0, 0], ["Ti", "3b", 0, 0, 0.5], ["Ti", "6c", 0, 0, 0.1662], ["S", "18f", 0.0007, 0.3314, 0.4158]]}}, "notes_on_the_results": {"notes": ["Through its 6 S, Ti1 shares faces with 2 Ti, and corners with 12 Ti (Ti–S–Ti 132 to 133°). Through its 6 S, Ti2 shares edges with 6 Ti, and corners with 6 Ti (Ti–S–Ti 133°). Through its 6 S, Ti3 shares a face with 1 Ti, edges with 6 Ti, and corners with 3 Ti (Ti–S–Ti 132°).", "The crystal lies 17 meV per atom above another structure of this formula, one built by analogy with a form of Hf₂Se₃, in space group Cc. That structure has a formation energy of −1.641 eV per atom and 17.5 Å³ per atom, and is listed with 20 atoms in its primitive cell. On its own mesh of k-points, that structure's gap is zero in r²SCAN (a full calculation may find another magnetic order, and a gap that differs by about 1 eV).", "The relaxed crystal is itself among the listed phases, one built by analogy with a form of Ti₂Te₃.", "No lower state came from starting with parallel or opposed spins."]}, "run_times": {"relaxation_and_ground_state": ["The learned potential PET-MAD, first guess at the structure, which DFT may not use (10 atoms): 12 s on 4 vCPUs (Intel Xeon).", "r²SCAN single point, 5 runs (10 atoms): from 8 s (200 k-points, light settings) to 15 s (200 k-points, spin-polarised, light settings) on 4 vCPUs (AMD EPYC), summing to 62 s.", "r²SCAN single point, 4 runs: from 8 s (10 atoms, 648 k-points) to 24 s (20 atoms, 100 k-points, spin-polarised, light settings) on 16 vCPUs (AMD EPYC), summing to 58 s.", "r²SCAN relaxation (10 atoms, 245 k-points, 6 steps): 8 s on 16 vCPUs (AMD EPYC).", "r²SCAN single point with band energies (10 atoms, 320 k-points, bands at 246 k-points): 17 s on 16 vCPUs (AMD EPYC).", "Together these used 27 vCPU-minutes."]}}